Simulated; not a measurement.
{"formula": "C14H8AgN5", "space_group": "C2/c", "property": "surface energy and band edges", "of": {"face": "(1 1 -1)", "termination": "2 H, with 2 C at 0.48 Å beneath it as cut"}, "method": {"name": "r²SCAN+rVV10 on a slab, with HSE06 for the band edges that are marked so", "program": "dft", "known_error": "In our tests on ten faces, ionisation energies were on average 0.4 eV off in HSE06 and 0.8 in r²SCAN, and up to 1.1 and 1.7 too low (MgO), and seven faces' affinities 0.3 and 0.4 eV off on average, and up to 0.9 and 1.2; the surface energy is untested."}, "notes": ["Layers, chains or molecules can stay where they began, with forces under the limit, so the outer atoms' moves are unsure.", "The cut isn't flat, but goes round some atoms.", "The cut breaks 1.9 Ag–N (2.70 Å) bonds per nm², for the two new faces together.", "The slab is bare and stoichiometric. A learned potential (PET-OMat) chose its cut, and r²SCAN+rVV10 relaxed it from the crystal's own positions, with its middle held. A reconstruction may have been missed.", "The remaining notes are on the crystal's structure and ground state.", "The gap in r²SCAN+rVV10 is typically 20 to 30% too narrow, by our tests."], "structure": {"cell": {"a": 7.148, "b": 16.856, "c": 9.928, "beta": 97.48}, "sites": [["Ag", "4e", 0, 0.0736, 0.25], ["C", "4e", 0, 0.7605, 0.25], ["C", "4e", 0, 0.8436, 0.25], ["C", "8f", 0.0608, 0.4285, 0.3156], ["C", "8f", 0.0978, 0.359, 0.3914], ["C", "8f", 0.145, 0.4982, 0.3695], ["C", "8f", 0.1601, 0.2802, 0.8101], ["C", "8f", 0.2185, 0.3621, 0.512], ["C", "8f", 0.2382, 0.0037, 0.5081], ["N", "4e", 0, 0.9126, 0.25], ["N", "8f", 0.1999, 0.0707, 0.4376], ["N", "8f", 0.2045, 0.1863, 0.1419], ["H", "8f", 0.0326, 0.303, 0.3588], ["H", "8f", 0.1239, 0.4457, 0.8171], ["H", "8f", 0.1715, 0.0499, 0.9648], ["H", "8f", 0.2523, 0.3091, 0.5718]], "relaxed_in": "r²SCAN+rVV10", "starting_structure": "a measured one from the Crystallography Open Database", "slab": {"atoms": 168, "thickness_A": 17.3, "surface_cell": {"a": 9.15, "b": 11.45, "gamma": 101.5}}}, "values": {"surface_energy_J_per_m2": 0.14, "ionisation_energy_eV": 5.02, "electron_affinity_eV": 3.31, "ionisation_energy_hse06_eV": 5.67, "electron_affinity_hse06_eV": 2.95, "gap_at_face_eV": 1.72, "tensile_surface_stress_averaged_over_directions_N_per_m": 0.2, "outer_atoms_move_out_from_slab_middle_A": {"H": -0.26}}, "ground_state": {"method": "r²SCAN+rVV10", "program": "dft", "energy_above_hull_meV_per_atom": 308, "magnetic_order": "none"}, "notes_on_the_results": {"notes": ["The remaining notes are on the crystal's structure and ground state.", "Its volume ends 7% smaller than in the measured structure from which it began. The calculation leaves out thermal and zero-point expansion."]}, "run_times": {"this_property": ["The learned potential PET-OMat, first guess at the structure, which DFT may not use (56 atoms): 26 s on 4 vCPUs (Intel Xeon).", "The learned potential PET-OMat, screening and relaxations of candidate slabs, 5 runs: from 10 s (at most 128 atoms) to 24 min (at most 200 atoms, 6 faces) on 16 vCPUs (AMD EPYC), summing to 64 min.", "r²SCAN+rVV10 relaxation in a fixed cell, 6 runs (4 k-points, cell with vacuum): from 56 s (112 atoms, 9 steps) to 5.2 min (280 atoms, 17 steps) on 16 vCPUs, summing to 12 min.", "r²SCAN+rVV10 single point, 12 runs: from 8 s (56 atoms, 24 k-points) to 1.8 min (280 atoms, 4 k-points, cell with vacuum) on 16 vCPUs, summing to 7.3 min.", "r²SCAN+rVV10 single point with band energies, 5 runs: from 7 s (56 atoms, 12 k-points, bands at 1 k-point) to 3.4 min (280 atoms, 4 k-points, bands at 14 k-points, cell with vacuum) on 16 vCPUs, summing to 7.2 min.", "HSE06 single point with band energies (56 atoms, 24 k-points, bands at 2 k-points): 35 s on 32 vCPUs (AMD EPYC).", "HSE06 single point, 3 runs (cell with vacuum): from 1.9 min to 3.3 min (both of those: 112 atoms, 4 k-points) on 16 vCPUs (Intel Xeon), summing to 7.8 min.", "Together these used 26 vCPU-hours.", "These runs were for 3 cuts of its faces together."]}}